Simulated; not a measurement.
{"formula": "YMnO3", "space_group": "P6_3cm", "property": "relaxed structure and ground state", "method": {"name": "r²SCAN+U (U = 1.7 eV on Mn)", "program": "dft", "in_general": "The crystal is relaxed with density functional theory in a plane-wave PAW code, using r²SCAN+U, with spin. That is r²SCAN, a meta-GGA functional, with Dudarev's U of 1.4 eV on Ti, 1 eV on V, 1 eV on Cr, 1.7 eV on Mn, 2.5 eV on Fe, 2.3 eV on Co, 2.4 eV on Ni, 2.7 eV on Mo and 3 eV on W. DFT starts from a learned potential's guess (PET-MAD or PET-OMat) where that lies near the starting structure, and from the starting structure too where the guess goes far. A few collinear magnetic orders are tried wherever a moment survives, and the relaxation keeps the starting symmetry unless such an order, or an order of the orbitals, lowers it. All this is at 0 K, for perfectly ordered crystals, without zero-point energy, spin–orbit coupling or long-range dispersion forces. Each U acts on the metal's d orbitals, made orthogonal to its neighbours' orbitals. Shinagawa et al. fitted the values to oxides' enthalpies and cathodes' voltages (2026, arXiv:2611.35542), and we refitted V's and Fe's to measured enthalpies, since theirs act on other orbitals and are too strong on these. With a U the d electrons can settle in several states. So where a magnetic ion's electrons have a choice of orbitals, or a magnet has little or no gap, the DFT code searches for the lowest state within the cell. Where its orbitals have less symmetry than the crystal, the atoms are free to follow. Bonding puts some charge into orbitals that are formally empty, most often under 0.4 of an electron for each orbital and spin, but up to about 0.75 in those that point at the anions around trivalent or tetravalent Mn or Ni. So a d shell's printed occupations add up to more than its ion's count, by about 0.3 for a divalent ion in an oxide, 1 for a trivalent one, 2 for a tetravalent one, and 2 to 4.5 where it is formally empty.", "caveats": ["The reference energies of O₂, F₂, Cl₂ and each metal with a U, and most values of U, were fitted to measured formation enthalpies, which may have included this crystal's."]}, "caution": "Some of these results are doubtful; see the notes after them.", "structure": {"cell": {"a": 6.138, "c": 11.446}, "sites": [["Y", "2a", 0, 0, 0], ["Y", "4b", "1/3", "2/3", 0.044], ["Mn", "6c", 0.3338, 0, 0.2753], ["O", "2a", 0, 0, 0.2986], ["O", "4b", "1/3", "2/3", 0.2561], ["O", "6c", 0.3066, 0, 0.1122], ["O", "6c", 0.3596, 0, 0.4383]], "relaxed_in": "r²SCAN+U (U = 1.7 eV on Mn)", "starting_structure": "a measured one from the Crystallography Open Database", "before_relaxation": {"space_group": "P6_3cm", "cell": {"a": 6.139, "c": 11.407}, "sites": [["Y", "2a", 0, 0, 0], ["Y", "4b", "1/3", "2/3", 0.0408], ["Mn", "6c", 0.3352, 0, 0.2743], ["O", "2a", 0, 0, 0.2961], ["O", "4b", "1/3", "2/3", 0.2557], ["O", "6c", 0.3083, 0, 0.1116], ["O", "6c", 0.3587, 0, 0.4371]]}}, "values": {"volume_Å3_per_atom": 12.45, "density_g_per_cm3": 5.12, "formation_energy_eV_per_atom": -3.047, "band_gap_eV": 1.3, "least_direct_gap_eV": 1.3, "magnetic_order": "ferrimagnetic", "net_spin_moment_μB_per_formula_unit": 1.33, "largest_atomic_spin_moment_μB": 3.27}, "measured": ["Measured at 293 K: a = 6.139 Å and c = 11.407 Å (Acta Crystallographica C, 2001; COD 2011820). The relaxed volume is 0.3% larger. In the measured cell, the relaxed fractional coordinates put every atom within 0.03 Å of its measured place."], "notes_on_the_results": {"notes": ["Relaxed YMnO₃: space group P6_3cm, 30 atoms in the primitive cell, 12.45 Å³ per atom, 5.12 g/cm³", "Neighbours: Y1 and Y2 have 7 O at 2.27 to 2.43 Å. Mn has 5 O at 1.87 to 2.07 Å [MnO₅ trigonal bipyramid]. O1 and O2 have 3 Mn at 2.06 to 2.07 Å and 1 Y at 2.30 to 2.43 Å. O3 and O4 have 1 Mn at 1.87 to 1.88 Å and 3 Y at 2.27 to 2.32 Å. The shortest Y–Mn distance is 3.29 Å, Mn–Mn 3.54 Å and Y–Y 3.54 Å.", "Formation energy: −3.047 eV per atom, from hcp Y (space group P6_3/mmc, ferromagnetic in r²SCAN, unlike the real metal; the moments lower it by about 40 meV per atom), Mn's fitted energy and O₂'s fitted energy.", "Magnetism: undecided, since the lowest states are too close to rank with confidence. One has opposed spins and no net moment, and the results here are for another, which is ferrimagnetic, with a net moment of 1.33 μB per formula unit (μ₀M = 0.250 T). Spins are opposed in 2/3 of the Mn–Mn pairs at 3.54 Å. The moments within atomic spheres, whose radii are about 0.4 of each atom's shortest bond and so grow with it, are Mn 3.27 and −3.22 μB.", "This is the lowest state found from 13 collinear starts. On the structure relaxed from parallel spins, rougher runs with fewer k-points give the states these energies in meV per Mn, by the share of Mn–Mn pairs that are opposed: this order (2/3 at 3.56 Å and 4/9 at 6.08 Å), −14.8; 2/3 at 3.56 Å and 5/9 at 6.08 Å, −14.7; 2/3 at 3.56 Å and 2/3 at 6.08 Å, −13.8; 1/3 at 3.56 Å and 1/3 at 6.08 Å, −7.3; parallel, 0. With each relaxed and with the full k-points, this state lies 15.4 meV per Mn below parallel spins. The gap depends on the order: in r²SCAN+U and on the same k-points, the other state, with opposed spins and no net moment, has a gap that is 0.06 eV wider. The list leaves out further states, from −7.1 up. In the list, the states at −7.3 and 0 are metals.", "Occupations of the d shells' natural orbitals, out of 1 for each spin, with U = 1.7 eV on Mn: Mn, majority 1.00 × 2, 0.99 × 2, 0.46 and minority 0.26, 0.10 × 2, 0.09 × 2.", "These electrons may settle in several states, and this is the lowest that a search found in this cell.", "Band gap (r²SCAN+U): 1.30 eV, direct, at Γ. Both edges belong to the majority spin."], "on_the_method": {"caveats": ["Its ground state is ferrimagnetic by opposed spins, unequal in size or number, on sites that are all alike in the starting structure."]}}, "run_times": {"this_calculation": ["r²SCAN+U single point, 4 runs (30 atoms, spin-polarised): from 32 s to 50 s (both of those: 18 k-points, light settings) on 4 vCPUs (AMD EPYC), summing to 2.8 min.", "r²SCAN+U single point, 20 runs (spin-polarised): from 11 s (30 atoms, 75 k-points, light settings) to 3.9 min (30 atoms, 320 k-points) on 16 vCPUs, summing to 23 min.", "r²SCAN+U search for the lowest filling of the orbitals, 2 runs (30 atoms, spin-polarised, light settings): 46 s (12 k-points) and 89 s (18 k-points) on 4 vCPUs (AMD EPYC).", "r²SCAN+U relaxation, 4 runs (spin-polarised, 5 steps): from 32 s (30 atoms, 32 k-points) to 61 s (30 atoms, 144 k-points) on 16 vCPUs (AMD EPYC), summing to 3.1 min.", "r²SCAN+U single point with band energies, 2 runs (30 atoms, 320 k-points, spin-polarised): 82 s (bands at 4 k-points) and 2.0 min (bands at 54 k-points) on 16 vCPUs (AMD EPYC).", "Together these used 8.2 vCPU-hours."]}}